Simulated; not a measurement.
{"formula": "RbGdS2", "space_group": "R-3m", "property": "phonon spectrum", "method": {"name": "harmonic phonons by finite displacements in r²SCAN+rVV10", "program": "The DFT code for the forces and phonopy 4.13 for the interpolation, with our own scripts for the force constants and sums", "known_error": "In our tests of r²SCAN on magnetic insulators, mostly with a U, the highest optical frequency at Γ, without any longitudinal shift, was typically 1% from the measured one and at worst 35% (17 crystals), and the entropy, which lacks the spins' part, up to 22% too low (4)."}, "notes": ["The force constants are from frozen waves at 6 distinct wavevectors, on a superlattice that is at least 8 Å across.", "Its magnetic state has less symmetry than its space group, as has any distortion that comes with it, which can split modes, and where it makes two kinds of one named point, the softer is listed.", "The LO–TO splitting is from Born charges and ε∞ found by perturbation theory with PBEsol, on the crystal as relaxed in PBEsol, so the longitudinal modes and the highest frequency are less sure than the rest.", "The optical frequencies at Γ are without the shift of the longitudinal modes.", "On a superlattice under 10 Å across the displacements may be off by 5% or more, since it has few of the long waves on which they rest.", "The sums over the modes are given whether or not the crystal survives to each temperature, and leave out anharmonicity, thermal expansion and the spins' part.", "An instability between the calculated wavevectors could be missed, as could a weak one to a uniform strain.", "The Debye temperature is that of a Debye spectrum with the same mean frequency, and can lie far from the usual one, which rests on the sound waves.", "The dispersion's lines are in the reciprocal axes of the conventional cell, and run from Γ up to the wave that doubles the primitive cell. A point with * is interpolated, which is least sure for the lowest branches, and can make a real mode imaginary. At ζ = 0 the longitudinal modes have their shift for that direction. On a superlattice under 10 Å across, a low mode with * can be off by half or more, as one was in our test of HfVGe. The moments make some equivalent directions unlike. Each line is only one of those, and its indices don't say which.", "Wavevectors q are in the reciprocal axes of the conventional cell.", "The remaining notes are on the crystal's structure and ground state.", "The gap in r²SCAN+rVV10 is typically 20 to 30% too narrow, by our tests.", "r²SCAN+rVV10 can choose the wrong magnetic order, or give one to a crystal that really has none."], "values": {"has_imaginary_modes": false, "highest_frequency_cm-1": 285, "optical_frequencies_at_gamma_cm-1": [74, 74, 125, 175, 175, 210, 210, 236, 270], "highest_longitudinal_frequency_at_gamma_cm-1": 283, "frequencies_at_zone_boundary_cm-1": {"q = (0, 0, 3/2)": [41, 41, 63, 63, 73, 110, 175, 175, 210, 210, 277, 285], "q = (0, 1/2, 1)": [65, 68, 85, 90, 97, 146, 196, 205, 212, 215, 233, 273], "q = (1/2, 0, 1/2)": [68, 83, 83, 92, 94, 139, 195, 205, 215, 220, 233, 271]}, "dispersion_cm-1": {"(ζ, 0, 0)": {"ζ = 0": [0, 0, 0, 74, 74, 125, 175, 210, 210, 236, 270, 279], "ζ = 3/8*": [67, 75, 80, 89, 99, 132, 197, 200, 215, 222, 235, 274], "ζ = 3/4*": [51, 58, 76, 85, 97, 121, 188, 203, 217, 234, 248, 267], "ζ = 9/8*": [46, 51, 66, 70, 75, 113, 178, 205, 209, 218, 268, 277], "ζ = 3/2": [65, 68, 85, 90, 97, 146, 196, 205, 212, 215, 233, 273]}, "(ζ, ζ, 0)": {"ζ = 0": [0, 0, 0, 74, 74, 125, 175, 210, 210, 236, 270, 279], "ζ = 1/6*": [57, 68, 82, 83, 110, 113, 191, 201, 215, 235, 240, 272], "ζ = 1/4*": [71, 79, 84, 93, 104, 130, 200, 203, 213, 230, 238, 256], "ζ = 1/3*": [75, 81, 82, 90, 122, 123, 205, 207, 212, 237, 238, 238], "ζ = 1/2": [65, 68, 85, 90, 97, 146, 196, 205, 212, 215, 233, 273]}, "(0, 0, ζ)": {"ζ = 0": [0, 0, 0, 74, 74, 139, 175, 175, 210, 210, 270, 283], "ζ = 3/8*": [14, 14, 23, 73, 73, 136, 175, 175, 210, 210, 271, 284], "ζ = 3/4*": [26, 26, 45, 70, 70, 128, 175, 175, 210, 210, 274, 284], "ζ = 9/8*": [37, 37, 64, 66, 66, 117, 175, 175, 210, 210, 276, 285], "ζ = 3/2": [41, 41, 63, 63, 73, 110, 175, 175, 210, 210, 277, 285]}}, "density_of_states": {"bin_width_cm-1": 20, "percent_of_modes": [0, 1, 4, 17, 16, 6, 5, 1, 1, 7, 19, 12, 4, 7, 0]}, "mean_frequency_cm-1": 156, "mean_frequency_by_element_cm-1": {"Rb": 85, "Gd": 108, "S": 215}, "debye_temperature_of_the_mean_frequency_K": 299, "widest_gap_cm-1": 29, "branch_groups": [{"branches": 6, "range_cm-1": [0, 146], "kinetic_energy_percent": {"Rb": 49, "Gd": 44}}, {"branches": 6, "range_cm-1": [175, 285], "kinetic_energy_percent": {"S": 93}}], "zero_point_energy_meV_per_atom": 28.9, "vibrational_free_energy_meV_per_atom": {"50 K": 28, "100 K": 24, "200 K": 2, "298 K": -30, "600 K": -172, "1000 K": -420}, "vibrational_entropy_J_per_K_mol_atoms": {"50 K": 4.6, "100 K": 13.3, "200 K": 26.9, "298 K": 36.1, "600 K": 53.0, "1000 K": 65.6}, "isochoric_heat_capacity_J_per_K_mol_atoms": {"50 K": 8.5, "100 K": 16.5, "200 K": 22.1, "298 K": 23.6, "600 K": 24.6, "1000 K": 24.8}, "isochoric_specific_heat_at_298_K_J_per_g_K": 0.307, "mean_on_site_force_constant_N_per_m": {"Rb": 39, "Gd": 133, "S": 91}, "rms_displacement_along_one_axis_at_298_K_Å": {"Rb": 0.121, "Gd": 0.084, "S": 0.091}, "rms_displacement_along_one_axis_at_0_K_Å": {"Rb": 0.05, "Gd": 0.035, "S": 0.052}, "rms_displacement_by_axis_at_298_K_Å": {"Rb": {"c": 0.108, "perpendicular to c": 0.127}, "Gd": {"c": 0.094, "perpendicular to c": 0.078}, "S": {"c": 0.094, "perpendicular to c": 0.089}}}, "structure": {"cell": {"a": 4.091, "c": 22.829}, "sites": [["Rb", "3a", 0, 0, 0], ["Gd", "3b", 0, 0, 0.5], ["S", "6c", 0, 0, 0.2318]], "relaxed_in": "r²SCAN+rVV10", "starting_structure": "a measured one from the Crystallography Open Database"}, "ground_state": {"method": "r²SCAN+rVV10", "program": "dft", "energy_above_hull_meV_per_atom": 0, "magnetic_order": "antiferromagnetic"}, "notes_on_the_results": {"notes": ["The zone's boundary is listed only where a wave doubles the cell. The softest mode there has 79% of its kinetic energy on Gd and 21% on S, and moves the atoms mostly perpendicular to c. Gd moves furthest.", "The forces are those of its calculated antiferromagnetic order at 0 K."]}, "run_times": {"this_property": ["r²SCAN+rVV10 single point (8 atoms, 96 k-points, spin-polarised): 27 s on 4 vCPUs (AMD EPYC).", "r²SCAN+rVV10 single point, 41 runs (spin-polarised): from 12 s (8 atoms, 96 k-points) to 93 s (16 atoms, 48 k-points) on 16 vCPUs (AMD EPYC), summing to 16 min.", "PBEsol single point, 2 runs (8 atoms, spin-polarised): 10 s (48 k-points) and 15 s (200 k-points) on 4 vCPUs (AMD EPYC).", "PBEsol relaxation (8 atoms, 48 k-points, spin-polarised, 5 steps): 17 s on 4 vCPUs (AMD EPYC).", "PBEsol single point with band energies (8 atoms, 200 k-points, bands at 98 k-points, spin-polarised): 12 s on 16 vCPUs (AMD EPYC).", "PBEsol single point with band energies (8 atoms, 200 k-points, bands at 21 k-points, spin-polarised): 18 s on 4 vCPUs (AMD EPYC).", "PBEsol DFPT permittivity and Born charges with their ground state (8 atoms, 80 k-points, further k-points of its own for the field's response, spin-polarised): 19 s on 16 vCPUs (AMD EPYC).", "phonopy, phonon spectrum and thermal properties from given force constants (4 atoms): 3 s on 4 vCPUs (AMD EPYC).", "phonopy, phonon density of states from given force constants (4 atoms): 3 s on 4 vCPUs (AMD EPYC).", "phonopy, phonon dispersion from given force constants (4 atoms): 2 s on 4 vCPUs (AMD EPYC).", "Together these used 4.4 vCPU-hours."]}}